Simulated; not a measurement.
{"formula": "Bi2Se3", "space_group": "R-3m", "property": "point defect", "of": {"defect": "Pb on Bi's site"}, "method": {"name": "r²SCAN+rVV10 supercell at one k-point, searched from several starting structures in PBEsol, corrected for its size, and set against HSE06's band edges, with the energies of the states that are stable or nearly so from a larger supercell of 95 atoms", "program": "VASP 6.6.1, with our DFT code for the band edges and the permittivity, and pydefect 0.10.1 for the correction", "known_error": "Twenty-four acceptors' levels were 0.26 eV from measured ones on average, and mostly too deep; formation energies were 0.5 eV off for Schottky and Frenkel pairs, nearly all in halides, and a like calculation of neutral oxygen vacancies was 0.8 eV off; those tests had no larger supercell, with which 21 acceptors' error fell from 0.22 to 0.16 eV."}, "notes": ["Charges from +1 to −1 were calculated, in a supercell of 50 atoms whose images lie 11.0 Å apart. There, at one mean-value k-point, away from Γ, VASP relaxed 13 defect structures with PBEsol, and then, with r²SCAN+rVV10, the best at each charge that the defect held. A relaxation stops, often at its first step in the second functional, once it is predicted to gain under 4 meV more in the first or 8 meV in the second, and that gain is counted. One that runs out of steps may have up to 50 meV left. The size correction (after Kumagai and Oba) uses a static permittivity of 14 to 81 by axis.", "Spin–orbit coupling is left out, and could move a level in the 6p shell of Pb by half an eV or more, though hardly one in its 6s shell.", "Only the nearest neighbours are listed, so longer bonds may be left out.", "The remaining notes are on the crystal's structure and ground state.", "Without spin–orbit coupling, the gap in r²SCAN+rVV10 of a compound of Pb, Bi or Po can be far wider than the real one, as it is in PbTe and Bi₂Te₃.", "With spin–orbit coupling a gap in r²SCAN+rVV10 is usually too narrow, so it needn't be nearer the real one than the gap without."], "caution": "Some of these results are doubtful; see the notes after them.", "values": {"host_band_gap_eV": 0.82, "stable_charges": [0, -1], "transition_levels": [{"charges": "0/-1", "above_valence_band_eV": 0.0, "below_conduction_band_eV": 0.82, "kind": "shallow acceptor"}], "formation_energy_with_fermi_level_at_valence_band_top_eV": {"0": 0.61, "-1": 0.61}, "formation_energy_with_fermi_level_in_mid_gap_eV": 0.2, "growth_for_these_energies": {"favours_the_defect": "most", "chemical_potentials_from_elements_at_0_K_eV": {"Pb": -1.34, "Bi": -1.1}, "in_equilibrium_with": ["elemental Se", "solid PbSe from the Materials Project"]}}, "structure": {"cell": {"a": 4.144, "c": 29.345}, "sites": [["Bi", "6c", 0, 0, 0.3992], ["Se", "3a", 0, 0, 0], ["Se", "6c", 0, 0, 0.2145]], "relaxed_in": "r²SCAN+rVV10", "starting_structure": "a measured one from the Crystallography Open Database"}, "ground_state": {"method": "r²SCAN+rVV10", "program": "our DFT code", "energy_above_hull_meV_per_atom": 0, "magnetic_order": "none"}, "notes_on_the_results": {"notes": ["Aligned by the mean electrostatic potential, HSE06's valence-band top lies 0.16 eV below r²SCAN+rVV10's, and its conduction-band bottom 0.06 eV above r²SCAN+rVV10's, whose gap is 0.61 eV with the supercell's settings. Spin–orbit coupling is left out, and may narrow that gap by up to about 1 eV. Unless it is said below, a deep level stays put while those edges move, so its depth changes by that edge's shift.", "With r²SCAN+rVV10, VASP also relaxed the states that are stable or nearly so in a larger supercell, of 95 atoms whose images lie 14.3 Å apart, and corrected them likewise. That changed their energies by +0.03 eV at 0 and +0.03 eV at −1. The results include those changes, while the structures and any other state's energy are the first cell's. Counting from the valence-band top, the first cell alone gave (0/−1) shallow, under 0.01 eV from the valence-band top by a hydrogen-like model.", "The level (0/−1) is shallow: no deeper state of its hole was found by a search that began in PBEsol, and a hydrogen-like model with a calculated band mass of 0.34 free-electron masses binds it by under 0.01 eV.", "At a charge of −1, it has 6 Se at 2.95 to 3.16 Å, where Bi had 6 Se at 2.85 to 3.08 Å.", "With the Fermi level at the valence-band top, the formation energy is 0.94 eV at a charge of +1. By these runs that charge is never stable, and in a larger cell the defect may not keep it.", "With the Fermi level less than 0.21 eV below the conduction-band bottom its energy is below zero, so it would form until it had pushed the Fermi level back."]}, "run_times": {"this_property": ["Our DFT code, r²SCAN single point, 2 runs (5 atoms): 5 s (100 k-points) and 8 s (338 k-points) on 4 vCPUs (AMD EPYC).", "Our DFT code, r²SCAN single point with band energies, 3 runs (5 atoms): from 4 s (121 k-points, bands at 4 k-points) to 13 s (200 k-points, bands at 104 k-points) on 4 vCPUs (AMD EPYC), summing to 25 s.", "Our DFT code, HSE06 single point with band energies (5 atoms, 121 k-points, bands at 4 k-points): 66 s on 16 vCPUs (AMD EPYC).", "Our DFT code, r²SCAN DFPT Γ-point phonons, permittivity and Born charges with their ground state (5 atoms, 338 k-points, further k-points of its own for the field's response): 59 s on 16 vCPUs (AMD EPYC).", "pydefect, finite-size charge corrections, 14 runs: 2 to 3 s each on 4 vCPUs (Intel Xeon), summing to 33 s.", "Its runs, timed or not, include those on the perfect crystal, and any on an element, but not those behind its hull of competing phases."]}}